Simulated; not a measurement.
{"property": "capture of carriers at a defect's level", "host": "crystalline InGaZnO₄, with Ga and Zn ordered in rows", "formula": "InGaZnO4", "space_group": "P2/m", "defect": "N on a site of O next to a vacancy of O", "symbol": "N_O–v_O", "level": "(+2/+1)", "lies_on": "site 1 of O's 4 kinds (2 Ga and 2 Zn at a mean 1.99 Å in the crystal) and site 1 of O's 4 kinds (2 Ga and 2 Zn at a mean 1.99 Å in the crystal)", "method": "Every value is calculated by DFT, and not measured, in our plane-wave PAW DFT code. Each is under its method's name: the screened hybrid HSE06; DD-r²SCAN, which is r²SCAN with a share of 1/ε∞ = 0.247 of unscreened exact exchange; the middle-range hybrid HISS; or plain r²SCAN, whose gap is too narrow. The cell has 168 sites, on r²SCAN's lattice, with one mean-value k-point and smooth cutoffs centred on 510 eV (HSE06 and HISS) and 540 eV (DD-r²SCAN and r²SCAN). Each charge's start came from a search of many sites, shapes and spins in r²SCAN and HSE06, on an earlier build. HSE06 relaxed those starts. To find two states that a downhill path joins, one charge's structure is then given the other charge and relaxed. Each method relaxed both states at those spins, and followed each along the line through the minima, with closed shells kept unpolarised. Lower electronic states were searched for at both minima's structures, and not at the other points. The points take a looser SCF tolerance than the default, which moved a test's energy by under 0.2 meV. Where the carrier leaves its orbital on the defect, the difference of the two curves is extended as a straight line. Levels have Kumagai and Oba's correction (Phys. Rev. B 89, 195205), and count from that method's own band edges. The ions beyond the cell are added, as a second vibration that a point charge displaces, to the relaxation energies, Huang–Rhys factors, light, barriers and cross-sections. Cross-sections follow Alkauskas, Yan and Van de Walle (Phys. Rev. B 90, 075202), on each method's anharmonic curves. All take HSE06's electron–phonon coupling with the bands within 26 meV of the edge, uncorrected for the cell's charge, and a point charge's Sommerfeld factor at HSE06's harmonic mean mass. That analysis is by our own code. There is no spin–orbit coupling, dispersion term, vibrational entropy or narrowing of the gap by vibrations.", "lab_check": {"result": "This kind missed most of the marks that were set before it was compared with measurements. Only its levels passed. The figures are HSE06's, mostly for Si, Ge and GaN, and no gate oxide or silicon nitride was checked.", "levels": "Passed in HSE06 and DD-r²SCAN, and missed in the other two. 55 of 57 were found, and missed by 0.13 eV on average (10% of the gap), and by up to 0.67. DD-r²SCAN's missed by 0.13, HISS's by 0.18 and r²SCAN's by 0.28. Differences within a host missed by 0.14 eV, which is 90% of their mean size, though those over 0.2 eV had the right sign in 93% of pairs. The only three in oxides (Ga₂O₃ and ZnO) were all about 0.4 eV too shallow (34 to 71% of their depth). HSE06's gaps of GaN and AlN are 8% too narrow, and the other hybrids' 5 to 16% too wide. Oxides' gaps may be further off.", "relaxation_energies": "Missed. 20 were too large by 0.17 eV on average (53% of the measured mean), as an offset and not a factor, and the other hybrids' were larger still. In GaN about 0.07 eV of that comes from how the measured ones are defined. Changes within a host were good to 28%, and those over 0.1 eV had the right sign in 96% of pairs. Ten phonon energies were 37% too low, largely as they leave out the ions beyond the cell.", "light": "Missed. All 16 energies were too low, by 0.45 eV on average (17%; DD-r²SCAN's missed by 12% and HISS's by 11%) and by up to 1.3 in ZnO, though changes over 0.2 eV within a host all had the right sign. Ten widths in GaN were within 11% on average, but their order was unreliable.", "cross_sections": "Missed badly. 30 of 44 got a value. The 16 that release under three times their relaxation energy were off by a median factor of 10, and by up to 10⁵. The other 14 were off by a median factor of about 6,000, and by up to 10¹⁰ or more, nearly all too low, as were all 7 at attractive centres.", "barriers": "Missed. The cross-sections' own had a value for only 11, which missed by 0.02 eV on average, or as much as their size. Of the 16 classical barriers on the curves, 8 were under 0.1 eV, and the rest were 0.12 to 2.3 eV. So a high barrier or a small cross-section here doesn't show that the real capture is slow."}, "known_error": "A random sample, of 69 levels of 25 defects, was repeated in HSE06 in a cell about twice as large, at one k-point. In gaps over 2 eV the levels moved by 0.3% of the gap on average, the relaxation energies by 1.5% of their mean and the barriers by 5% of theirs. In narrower gaps those were 1.3%, 7% and 27%, the last mostly in a few cases. Cross-sections typically moved under twofold, but at worst by over 10⁵ (in Ge). By the later, fuller set of those repeats, about one in nine distances between the minima, and one in seven Huang–Rhys factors, moved by 10% or more. Searching 26 crossings in all coordinates changed their barriers by about 20% of their mean, and lowered 5 by over 0.1 eV. In a small cell, VASP's HSE06 repeated 172 sums of the two relaxation energies to 0.3% of their mean in the wider gaps, and to 0.5% in the narrower. In one more it ended in another electronic state, and was 55% higher. A barrier that rests on an extended curve is rough. Searching 61 defects again, with three times the random moves, found a lower state at 7 of their 183 stable charges (4%).", "definitions": "Q is the mass-weighted distance along the straight line from the higher charge's minimum (x = 0) to the lower's (x = 1). A charge's relaxation energy is its energy at the other's structure above its own minimum. Its phonon energy is from the cell's curvature along Q about that minimum, and its Huang–Rhys factor counts the phonons in its relaxation. A barrier on the curves is the least classical energy at which the two states meet, with the carrier at its band's edge. Tunnelling or a crossing off the line can make a real activation energy far lower, and a repulsive centre's field adds to it. Marcus's is (released − λ)²/4λ, for the mean relaxation energy λ, where the two are within twofold. A capture is inverted if it releases more than the final charge's relaxation energy. Light's energies are vertical ones, between the level and that band's edge. They're given where they lie in the gap and both charges keep the carrier on the defect, and don't show that it glows. A width is at half height, for a Gaussian. It takes one vibration along the line for all those in the cell, and so is narrower than they would give wherever soft and stiff ones both take part. A cross-section is for direct capture by many phonons alone, into one final structure, and is the coefficient over √(3kT/m), with the density-of-states mass. It leaves out capture through excited or hydrogen-like states, other vibrations, Auger capture and light, so a real one can be far larger. The carrier is taken to be in its band, though many oxides trap holes by themselves. A host's atom between the sites, with an empty site beside it, has sometimes just swung aside by about 1 Å, with its bonds whole. A small v is a vacancy.", "notes_with_values_in_HSE06_unless_they_name_another_method": ["Some of these results are doubtful; see the notes after them."], "band_gap_eV": {"HSE06": 3.02, "DD-r²SCAN": 4.08, "HISS": 4.04, "r²SCAN": 1.79}, "level_above_valence_band_eV": {"HSE06": 0.56, "DD-r²SCAN": 1.24, "HISS": 1.16, "r²SCAN": -0.15}, "distance_between_the_minima_u½Å": {"HSE06": 2.59, "DD-r²SCAN": 2.81, "HISS": 3.13, "r²SCAN": 1.99}, "longest_move_of_an_atom_Å": {"HSE06": 0.15, "DD-r²SCAN": 0.15, "HISS": 0.21, "r²SCAN": 0.13}, "part_of_each_relaxation_energy_from_ions_beyond_the_cell_eV": 0.26, "states": [{"charge": 2, "net_spin_μB": 1, "structure_in_HSE06": "One N lies 0.41 Å from a 4-fold site of O, with 2 Ga at 1.91 to 1.94 Å and 2 Zn at 2.19 to 2.20 Å. A 4-fold site of O is empty, 2.21 Å from the N.", "relaxation_is_a_rough_one_from_an_extended_curve_in": "r²SCAN", "relaxation_energy_eV": {"HSE06": 0.83, "DD-r²SCAN": 0.98, "HISS": 1.08, "r²SCAN": 0.57}, "phonon_energy_meV": {"HSE06": 27, "DD-r²SCAN": 27, "HISS": 26, "r²SCAN": 25}, "Huang_Rhys_factor": {"HSE06": 25.0, "DD-r²SCAN": 30.0, "HISS": 35.0, "r²SCAN": 16.0}}, {"charge": 1, "net_spin_μB": 0, "structure_in_HSE06": "One N lies 0.30 Å from a 4-fold site of O, with 2 Ga at 1.85 to 1.90 Å and 2 Zn at 2.01 Å. A 4-fold site of O is empty, 2.33 Å from the N.", "relaxation_energy_eV": {"HSE06": 1.01, "DD-r²SCAN": 1.15, "HISS": 1.31, "r²SCAN": 0.68}, "phonon_energy_meV": {"HSE06": 32, "DD-r²SCAN": 33, "HISS": 34, "r²SCAN": 30}, "Huang_Rhys_factor": {"HSE06": 27.0, "DD-r²SCAN": 31.0, "HISS": 35.0, "r²SCAN": 18.0}}], "electron_capture": {"reaction": "N_O–v_O(+2) + e⁻ → N_O–v_O(+1)", "centre": "attractive", "energy_released_eV": {"HSE06": 2.46, "DD-r²SCAN": 2.84, "HISS": 2.88, "r²SCAN": 1.94}, "Marcus's_barrier_eV": {"HSE06": 0.64, "DD-r²SCAN": 0.74, "HISS": 0.59, "r²SCAN": 0.7}, "emitted_light_eV": {"HSE06": 1.45, "DD-r²SCAN": 1.69, "HISS": 1.57, "r²SCAN": 1.26}, "its_width_at_0_K_eV": {"HSE06": 0.48, "DD-r²SCAN": 0.5, "HISS": 0.52, "r²SCAN": 0.42}, "absorbed_light_that_frees_the_carrier_eV": {"DD-r²SCAN": 3.82, "HISS": 3.96}, "doubts_on_the_cross_section": "The coupling along the line is very weak, as it is where symmetry forbids it, so other vibrations, or a band just past the edge, may carry the capture. With the coupling at N_O–v_O(+2) instead, HSE06 gives 2.3e-23 cm². An attractive centre often captures much faster through its hydrogen-like states.", "direct_multiphonon_cross_section_at_300_K_cm²": {"HSE06": 3.5e-22, "DD-r²SCAN": 1.7e-23, "HISS": 2.9e-22, "r²SCAN": 4.4e-22}, "its_range_among_the_hybrids_in_decades": 1.3, "in_HSE06": {"coupling_eV_per_u½Å": 0.0007, "coupling_taken_at": "N_O–v_O(+1)", "Sommerfeld_factor_at_300_K": 14.0, "coefficient_at_300_K_cm³_per_s": 8.3e-15, "cross_section_cm²": {"150 K": 2.5e-23, "450 K": 3.3e-21}, "its_activation_energy_near_300_K_eV": 0.13}}, "hole_capture": {"reaction": "N_O–v_O(+1) + h⁺ → N_O–v_O(+2)", "centre": "repulsive", "energy_released_eV": {"HSE06": 0.56, "DD-r²SCAN": 1.24, "HISS": 1.16, "r²SCAN": -0.15}, "barrier_on_the_curves_eV": {"HSE06": 0.03, "DD-r²SCAN": 0.02, "HISS": 0.0}, "Marcus's_barrier_eV": {"HSE06": 0.04, "DD-r²SCAN": 0.01, "HISS": 0.0, "r²SCAN": 0.24}, "emitted_light_eV": {"DD-r²SCAN": 0.26, "HISS": 0.08}, "absorbed_light_that_frees_the_carrier_eV": {"HSE06": 1.57, "DD-r²SCAN": 2.39, "HISS": 2.47, "r²SCAN": 0.53}, "direct_multiphonon_cross_section_at_300_K_cm²": {"HSE06": 1.4e-18, "DD-r²SCAN": 2.7e-18, "HISS": 5.4e-18, "r²SCAN": 9.3e-23}, "its_range_among_the_hybrids_in_decades": 0.6, "in_HSE06": {"coupling_eV_per_u½Å": 0.016, "coupling_taken_at": "N_O–v_O(+2)", "Sommerfeld_factor_at_300_K": 0.00055, "coefficient_at_300_K_cm³_per_s": 1.2e-11, "cross_section_cm²": {"150 K": 1.4e-19, "450 K": 4.2e-18}, "its_activation_energy_near_300_K_eV": 0.08}}, "agreement_between_methods": {"the_level_lies": {"in the gap's lower half": "HSE06, DD-r²SCAN and HISS", "outside the gap": "r²SCAN"}, "the_lower_barrier_on_the_curves_is": {"the hole's": "HSE06, DD-r²SCAN, HISS and r²SCAN"}, "the_electron's_capture_is": {"inverted": "HSE06, DD-r²SCAN, HISS and r²SCAN"}, "the_hole's_capture_is": {"not inverted": "HSE06 and r²SCAN", "inverted": "DD-r²SCAN and HISS"}, "range_of_λ_among_the_hybrids_as_percent_of_its_mean": 26}, "atoms_in_HSE06": {"orbital_that_takes_the_carrier": "By Löwdin's projections at x = 0.5 and one k-point, which can make like atoms differ, it has 61% on N1 (mostly p), 6% on O3 (mostly p) and 6% on O4 (mostly p), and 2% on the half of the atoms that is furthest from the defect.", "bonds_and_near_distances_that_change_most_Å_from_+2_to_+1": ["Zn2–N1 2.202 → 2.012", "Zn1–N1 2.194 → 2.012", "Ga1–Ga2 3.499 → 3.334", "Zn2–O3 2.284 → 2.434", "Zn1–O4 2.298 → 2.434", "Zn1–O7 1.978 → 2.038", "Zn2–O6 1.979 → 2.038", "Zn4–Ga2 3.836 → 3.797", "Ga2–Zn3 3.802 → 3.772"], "shortest_distances_between_a_vacancy's_neighbours_Å": ["Ga–Ga 3.50 → 3.33 (3.08 in the perfect crystal)", "Ga–Zn 3.46 → 3.45 (3.19 in the perfect crystal)", "Zn–Ga 3.46 → 3.45 (3.19 in the perfect crystal)", "Zn–Zn 3.78 → 3.75 (3.30 in the perfect crystal)", "Ga–Zn 3.80 → 3.77 (3.31 in the perfect crystal)", "Zn–Ga 3.84 → 3.80 (3.31 in the perfect crystal)"], "columns": "atom | place at x = 0, in Å from the defect's middle | move to x = 1, in Å | moments at x = 0 and 1, in μB | Bader charges likewise", "nearest_atoms": ["N1 | -0.69 -0.41 -0.76 | -0.08 -0.04 -0.07 | 0.67 0.00 | -1.23 -1.61", "Ga1 | 0.79 0.47 -1.56 | -0.09 -0.06 0.03 | 0.03 0.00 | 1.89 1.87", "Ga2 | -1.16 -0.68 1.11 | 0.01 0.01 -0.08 | 0.01 0.00 | 1.87 1.84", "Zn1 | -0.99 -2.47 -1.45 | 0.05 0.11 0.00 | 0.04 0.00 | 1.34 1.30", "Zn2 | -2.62 0.38 -1.46 | 0.12 -0.02 0.00 | 0.04 0.00 | 1.34 1.30", "Zn3 | 2.65 -0.64 1.14 | -0.02 0.00 -0.02 | 0.00 0.00 | 1.32 1.31", "Zn4 | 0.77 2.64 1.13 | -0.01 -0.02 -0.01 | 0.00 0.00 | 1.32 1.31", "O1 | 2.29 -0.50 -0.98 | -0.01 0.00 0.00 | 0.01 0.00 | -1.33 -1.33", "O2 | 0.72 2.25 -0.99 | -0.01 -0.01 0.01 | 0.01 0.00 | -1.33 -1.33", "O3 | -2.63 0.45 0.82 | -0.03 0.02 0.14 | 0.06 0.00 | -1.31 -1.35", "O4 | -0.95 -2.52 0.84 | 0.00 -0.02 0.13 | 0.05 0.00 | -1.32 -1.35", "O5 | -0.87 -0.50 2.91 | 0.02 0.01 -0.03 | 0.00 0.00 | -1.33 -1.33", "O6 | -4.33 -0.61 -1.24 | 0.03 0.02 0.01 | 0.00 0.00 | -1.34 -1.34", "O7 | -2.69 -3.46 -1.26 | 0.03 0.02 0.00 | 0.00 0.00 | -1.34 -1.34"]}, "curves_in_HSE06": {"columns": "x | Q in u½Å | the cell's energy in eV above its own minimum, of N_O–v_O(+2) | of N_O–v_O(+1). Brackets mark a point that the curve leaves out, as one charge's electrons are changing their state there or before it, and a dash one that wasn't obtained.", "points": ["-2.11 | -5.46 | 2.597 | (5.804)", "-1.54 | -4.00 | 1.398 | 4.165", "-1.01 | -2.62 | 0.600 | 2.754", "-0.49 | -1.27 | 0.141 | 1.593", "0.00 | 0.00 | 0.000 | 0.753", "0.25 | 0.65 | 0.037 | 0.434", "0.50 | 1.30 | 0.146 | 0.198", "0.75 | 1.94 | 0.326 | 0.051", "1.00 | 2.59 | 0.572 | 0.000", "1.42 | 3.68 | (1.083) | 0.153", "1.82 | 4.72 | – | 0.618", "2.22 | 5.75 | – | 1.420", "2.61 | 6.77 | – | 2.624"]}, "host_crystal": {"primitive_cell_Å": ["6.6346 0.0248 0.0275", "-1.6479 2.8543 0.0000", "1.6985 0.9806 8.6074"], "supercell_matrix": [[-2, -3, 1], [0, 3, -1], [-1, -3, -1]], "nearest_image_Å": 13.2, "means_over_directions_in_r²SCAN": {"optical_permittivity": 4.05, "static_permittivity": 11.9, "mean_longitudinal_optical_phonon_meV": 70}, "masses_of_one_band_and_valley_in_HSE06": {"electron": {"density_of_states": 0.25, "harmonic_mean": 0.25}, "hole": {"density_of_states": 2.1, "harmonic_mean": 1.7}}}, "notes_on_the_results": {"notes_with_values_in_HSE06_unless_they_name_another_method": ["This N_O–v_O(+2) lies 0.49 eV above the lowest that was found at that charge, which lies on site 3 of O's 4 kinds (2 Ga and 2 Zn at a mean 2.03 Å in the crystal) and site 4 of O's 4 kinds (3 In and 1 Zn at a mean 2.12 Å in the crystal). The level between the two charges' lowest states, which needs a change of site, is at 1.05 eV from the valence band's edge.", "In the search for starts this pair at +2 lay above its separated parts at every Fermi level, so there it isn't bound, and would last only while they can't move.", "In r²SCAN the level lies outside the gap, so one of the two charges would give up its carrier to a band."]}, "run_times": ["HSE06 relaxation and search for lower electronic states in our DFT code, 4 runs (167 atoms): 25 to 43 s each on one H200.", "HSE06 in our DFT code: both charges' relaxations, the points of both curves, and the searches for lower electronic states (167 atoms): 191 s on one H200.", "HSE06 relaxation of the perfect supercell, and band edges in the primitive cell, in our DFT code (168 atoms): 20 s on one H200.", "HSE06 electron–phonon couplings with the band edges in our DFT code (167 atoms): 138 s on one H200.", "DD-r²SCAN in our DFT code: both charges' relaxations, the points of both curves, and the searches for lower electronic states (167 atoms): 284 s on one H200.", "DD-r²SCAN relaxation of the perfect supercell, and band edges in the primitive cell, in our DFT code (168 atoms): 27 s on one H200.", "HISS in our DFT code: both charges' relaxations, the points of both curves, and the searches for lower electronic states (167 atoms): 335 s on one H200.", "HISS relaxation of the perfect supercell, and band edges in the primitive cell, in our DFT code (168 atoms): 41 s on one H200.", "r²SCAN in our DFT code: both charges' relaxations, the points of both curves, and the searches for lower electronic states (167 atoms): 584 s on 32 vCPUs (AMD EPYC).", "r²SCAN relaxation of the perfect supercell, and band edges in the primitive cell, in our DFT code (168 atoms): 18 s on 32 vCPUs (AMD EPYC)."]}